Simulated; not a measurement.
{"formula": "CH4LaNaO7P2", "space_group": "P2_1/c", "property": "orbital make-up of the electronic states", "method": {"name": "r²SCAN+rVV10, with Löwdin's projections of the states", "program": "our DFT code", "known_error": "In our tests on 61 crystals, our DFT code and VASP agreed within 0.05 eV on a centre and 1 point on a share nine times in ten, but another choice of orbitals often changes a share by 10 to 60% of itself, and typically moves a centre by 0.1 eV, or by 0.3 for an early metal's d and 0.7 for a metal's p."}, "notes": ["Our DFT code projects the states on free atoms' orbitals, made orthogonal by Löwdin's method, and our own script averages over energy, so counts and shares are approximate.", "A shell's centre is the mean energy of the middle 80% of its filled states, over all its element's atoms, and its marks are the means around their 10% and 90% points. Its count includes its share of the bonds, so a formally empty shell has one too.", "What a shell has below the lowest energy that is counted, as in the 2s bands of N, O and F, is left out, so its count can be short.", "Energies are from the valence-band top, and states are counted down to −12 eV. A shell may have gaps between its marks, so its centre is a mean and needn't be a level. Weight in a distant band can pull a mark far out, and the centre too.", "The shares of the highest filled and the lowest empty state are means over any states that are degenerate with them. Those within 0.3 eV can differ, since a flatter band nearby can outweigh that state.", "The rest of the states lies in shells that aren't named, such as most elements' outer s, or in no orbital, as between the atoms. Most metals' empty p shells aren't projected on, so their neighbours' counts and shares take in part of that weight.", "The d shell of La is wide enough to take in part of the neighbours' states, so its weight in the filled states can be too high.", "The f shell of La is empty in the free atom, so its count is mixed in from other states, and its weight in the filled states depends much on the projection.", "r²SCAN puts the empty f levels of La too low, so their share of the lowest empty states can be too high.", "The remaining notes are on the crystal's structure and ground state.", "The gap in r²SCAN+rVV10 is typically 20 to 30% too narrow, by our tests."], "caution": "The crystal's structure or ground state is in some doubt; see the notes after the results.", "values": {"filled_shells": {"La 5d": {"electrons_per_atom": 1.1, "centre_eV": -3.13, "lower_mark_eV": -5.9, "upper_mark_eV": -0.9}, "La 4f": {"electrons_per_atom": 0.2, "centre_eV": -2.02, "lower_mark_eV": -5.0, "upper_mark_eV": -0.4}, "H 1s": {"electrons_per_atom": 0.5, "centre_eV": -5.43, "lower_mark_eV": -7.4, "upper_mark_eV": -2.4}, "C 2p": {"electrons_per_atom": 3.6, "centre_eV": -3.91, "lower_mark_eV": -6.9, "upper_mark_eV": -0.7}, "P 3p": {"electrons_per_atom": 1.2, "centre_eV": -4.61, "lower_mark_eV": -5.8, "upper_mark_eV": -2.9}, "O 2p": {"electrons_per_atom": 5.0, "centre_eV": -2.47, "lower_mark_eV": -5.8, "upper_mark_eV": -0.5}}, "shares_within_0.3_eV_of_the_valence_band_top_percent": {"O 2p": 96, "La 5d": 1, "C 2p": 1, "La 4f": 1, "the rest": 1}, "shares_within_0.3_eV_of_the_conduction_band_bottom_percent": {"La 4f": 96, "La 5d": 2, "O 2p": 1, "the rest": 1}, "shares_of_the_highest_filled_state_percent": {"O 2p": 97, "La 5d": 1, "the rest": 1}, "shares_of_the_lowest_empty_state_percent": {"La 4f": 80, "La 5d": 7, "H 1s": 2, "O 2p": 1, "P 3p": 1, "the rest": 10}}, "structure": {"cell": {"a": 6.828, "b": 14.884, "c": 6.758, "beta": 90.09}, "sites": [["Na", "4e", 0.1889, 0.0391, 0.1476], ["La", "4e", 0.322, 0.5993, 0.1077], ["H", "4e", 0.0486, 0.7267, 0.3742], ["H", "4e", 0.1137, 0.6535, 0.513], ["H", "4e", 0.1974, 0.2173, 0.8854], ["H", "4e", 0.3318, 0.2439, 0.6731], ["C", "4e", 0.2965, 0.1892, 0.7746], ["P", "4e", 0.1704, 0.1034, 0.6389], ["P", "4e", 0.4758, 0.6576, 0.608], ["O", "4e", 0.0091, 0.6477, 0.952], ["O", "4e", 0.0545, 0.661, 0.3834], ["O", "4e", 0.1224, 0.025, 0.7794], ["O", "4e", 0.3114, 0.066, 0.4796], ["O", "4e", 0.3647, 0.5932, 0.7431], ["O", "4e", 0.3657, 0.7459, 0.5784], ["O", "4e", 0.4796, 0.1131, 0.091]], "relaxed_in": "r²SCAN+rVV10", "starting_structure": "a measured one from the Crystallography Open Database"}, "ground_state": {"method": "r²SCAN+rVV10", "program": "our DFT code", "energy_above_hull_meV_per_atom": 71, "magnetic_order": "none"}, "notes_on_the_results": {"notes": ["The remaining notes are on the crystal's structure and ground state.", "Started from a learned potential's guess instead, DFT relaxes the crystal into another form, with space group P2_1/c and 10.77 Å³ per atom, which is 3 meV per atom lower."]}, "run_times": {"this_property": ["Our DFT code, r²SCAN+rVV10 single point with density of states (64 atoms, 48 k-points, 256-point k-mesh for the density of states): 2.8 min on 16 vCPUs (AMD EPYC)."]}}